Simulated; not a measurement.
{"material": "ZrOs on α-Ga₂O₃(0001)", "family": "contacts to zinc oxide and gallium oxide", "design": {"semiconductor": "alpha-Ga2O3", "face": "(0001)", "contact": "ZrOs"}, "name": "ZrOs on α-Ga₂O₃(0001)", "semiconductor": "alpha-Ga2O3", "semiconductor_face": "(0001)", "contact": "ZrOs", "contact_structure": "relaxed from COD 1523503", "contact_space_group": "Pm-3m", "spin": "none, so any magnetic order is left out", "terminating_element": null, "segregated_element": null, "method": "Periodic cells of alternating semiconductor and contact, each with two interfaces and its own orientation of the contact, which takes the strain. The learned potential PET-MAD chose each cell's endings and arrangement. Our DFT code then relaxed all but the semiconductor's middle in r²SCAN (PAW, 480 eV). A barrier joins r²SCAN's Fermi level to the bulk's HSE06 band edges through the electrostatic potential in that middle, with spin–orbit coupling in the valence edge. It and the interface energy are means of the cell's two interfaces. The interface energy is against the bulk semiconductor and the strained contact, whose strain energy is the learned potential's, at the chemical potentials given, which are in the middle of any range that is left free, and against the pure element for any added atoms. That with no reservoir has each cell at the potentials that favour it least, of those that the two crystals allow. A relaxation has settled once its forces are under 0.12 eV/Å and the next step promises under 0.03 eV, or once they are under 0.35 eV/Å and two steps have gained under 0.03 eV.", "check_against_measurements": {"summary": "This method failed its comparison with measurements on such contacts. Against published electron barriers of 28 contacts on ZnO and β-Ga₂O₃, it was 0.57 eV off (root mean square), and 0.28 eV too low on average. The difference between two contacts was 0.75 eV off, which is worse than the 0.25 eV of predicting none, as it makes barriers vary with the metal far more than measured ones do. Compounds and interface energies are unchecked. That comparison came before the search was made to favour stoichiometric faces, and a rerun of most of its cases was still worse than predicting none. The calculated gaps of ZnO and β-Ga₂O₃ are only 2.50 and 4.19 eV, against a measured 3.35 (as quoted in Allen's thesis, University of Canterbury, 2008) and 4.88 (as quoted by Mock et al., Physical Review B 96, 245205, 2017), so hole barriers are probably too low. So these values are this method's, and aren't known to be a real contact's.", "properties": {}}, "notes": ["every interface is clean and at 0 K; the search lets the outer 3 to 4 Å of each crystal mix, which for a reactive metal can take up most or all of the contact, as that may be only 11 Å thick", "the search is short and can miss the lowest arrangement, and the barriers have no image lowering or band bending", "the k-mesh is shifted to leave out the zone's centre, so states at a band's very edge aren't sampled; a negative barrier means that the Fermi level lies in the band, and its size is rough", "VASP supplied the band edges' small steps from the k-mesh to the true extrema, and the spin–orbit shift", "in choosing the cells, any more or less O than a stoichiometric face has was priced at whichever end of the semiconductor's range of chemical potentials favours it least"], "caution": "Some of these results are doubtful; see the notes after them.", "electron_barrier_eV": 0.03, "hole_barrier_eV": 4.6, "hse06_band_gap_eV": 4.62, "interface_energy_J_per_m2": -0.28, "interface_energy_with_no_reservoir_J_per_m2": 0.51, "values_are": "means over the cells", "cells_without_a_result": 0, "barrier_standard_error_eV": 0.57, "barrier_standard_error_is": "from the difference between a cell's two interfaces", "chemical_potentials_against_the_elements_eV": {"Ga": -2.59, "O": -1.72, "Zr": -0.63, "Os": -0.63}, "cells": [{"contact_face": "(111)", "contact_strains_percent": [-6.7, -6.7], "area_angstrom2": 64.5, "formula": "Ga65O99Os24Zr30", "electron_barrier_eV": 0.03, "hole_barrier_eV": 4.6, "interface_energy_J_per_m2": -0.28, "rough_electron_barriers_at_the_semiconductors_upper_and_lower_faces_from_the_field_in_its_middle_eV": [0.6, -0.54], "k_mesh": [4, 4, 1], "largest_force_eV_per_angstrom": 0.119, "relaxation_settled": true, "thickest_mixed_layer_angstrom": 2.2, "contact_atoms": 54, "contact_atoms_over_3.6_angstrom_from_the_semiconductors": 26, "structure_from_the_learned_potential": {"lattice_angstrom": [[0.0, 8.633, 0.0], [-7.476, -4.317, 0.0], [2.329, -1.348, 40.053]], "species": ["Os", "Os", "Os", "Os", "Zr", "Zr", "Zr", "Zr", "Os", "Os", "Os", "Ga", "Os", "Ga", "Zr", "Ga", "Zr", "Zr", "Zr", "Zr", "O", "O", "O", "O", "O", "O", "O", "O", "O", "Ga", "Ga", "Ga", "Ga", "Ga", "Ga", "O", "O", "O", "O", "O", "O", "O", "O", "O", "Ga", "Ga", "Ga", "Ga", "Ga", "Ga", "O", "O", "O", "O", "O", "O", "O", "O", "O", "Ga", "Ga", "Ga", "Ga", "Ga", "Ga", "O", "O", "O", "O", "O", "O", "O", "O", "O", "Ga", "Ga", "Ga", "Ga", "Ga", "Ga", "O", "O", "O", "O", "O", "O", "O", "O", "O", "Ga", "Ga", "Ga", "Ga", "Ga", "Ga", "O", "O", "O", "O", "O", "O", "O", "O", "O", "Ga", "Ga", "Ga", "Ga", "Ga", "Ga", "O", "O", "O", "O", "O", "O", "O", "O", "O", "Ga", "Ga", "Ga", "Ga", "Ga", "Ga", "O", "O", "O", "O", "O", "O", "O", "O", "O", "Ga", "Ga", "Ga", "Ga", "Ga", "Ga", "O", "O", "O", "O", "O", "O", "O", "O", "O", "Ga", "Ga", "Ga", "Ga", "Ga", "Ga", "O", "O", "O", "O", "O", "O", "O", "O", "O", "Ga", "Ga", "Ga", "Ga", "Ga", "Ga", "O", "O", "O", "O", "O", "O", "O", "O", "O", "Zr", "Ga", "Zr", "Zr", "Zr", "Zr", "Ga", "Os", "Os", "Os", "Os", "Zr", "Zr", "Zr", "Zr", "Os", "Os", "Os", "Os", "Zr", "Zr", "Zr", "Zr", "Os", "Os", "Os", "Os", "Zr", "Zr", "Zr", "Zr", "Os", "Os", "Os", "Os", "Zr", "Zr", "Zr", "Zr"], "cartesian_positions_angstrom": [[-2.72, -0.907, -17.296], [-6.459, -3.061, -17.21], [-6.472, 1.265, -17.241], [-2.737, 3.43, -17.235], [-1.505, 5.582, -16.163], [-1.703, 1.3, -15.979], [-5.116, -0.715, -16.02], [-5.11, 3.19, -15.96], [-0.245, 7.727, -15.274], [-3.986, 5.571, -15.162], [-0.174, 3.456, -15.183], [-6.476, -3.121, -14.728], [-2.673, -0.705, -14.466], [-2.543, 3.612, -14.374], [-7.167, 1.419, -13.63], [-4.084, 1.167, -13.83], [-4.987, 3.68, -12.631], [-5.875, -1.302, -12.724], [-2.879, 6.306, -12.508], [-0.674, 0.279, -12.466], [-1.116, 5.59, -12.016], [-6.271, -3.178, -11.797], [-6.757, 2.876, -11.853], [-4.293, 2.03, -11.261], [-1.254, 2.058, -11.434], [-4.338, -1.472, -11.357], [-6.757, -0.274, -11.284], [-3.798, 4.651, -11.384], [-2.007, -0.52, -11.124], [-7.441, 1.364, -10.517], [-2.703, 1.361, -10.504], [-4.965, 5.733, -10.274], [-4.909, 2.758, -9.626], [-0.187, 2.81, -9.942], [-2.454, -1.329, -9.473], [-0.862, 4.42, -9.191], [-6.022, 1.372, -9.082], [-5.736, 4.342, -9.138], [-0.677, 7.015, -9.055], [-5.873, -1.668, -9.039], [-3.172, 2.754, -8.981], [-3.448, 5.816, -8.972], [-0.992, 1.343, -8.975], [-3.401, 0.189, -9.03], [-7.442, 4.322, -8.139], [-5.1, -0.074, -8.162], [-2.468, 4.322, -8.141], [-0.01, 5.768, -7.573], [-2.496, 1.445, -7.548], [-4.99, 5.761, -7.456], [-6.543, -0.016, -6.817], [-1.742, 5.644, -6.806], [-6.698, 3.008, -6.807], [-1.544, -0.049, -6.809], [-4.013, 4.302, -6.797], [-4.233, -1.294, -6.787], [-1.726, 3.014, -6.759], [-6.729, -3.026, -6.757], [-4.266, 1.316, -6.788], [-0.011, 2.875, -5.888], [-2.492, -1.44, -5.877], [-4.982, 2.866, -5.891], [-4.977, 0.016, -5.302], [-7.474, -4.325, -5.289], [-2.485, 4.301, -5.293], [-3.242, -0.125, -4.527], [-0.767, 1.562, -4.53], [-3.47, 2.868, -4.524], [-5.73, 4.189, -4.527], [-3.258, 5.878, -4.545], [-5.956, -1.443, -4.545], [-0.75, 4.194, -4.52], [-5.757, 1.567, -4.53], [-0.974, 7.183, -4.531], [-2.492, 1.439, -3.657], [-4.984, -2.878, -3.657], [0.0, 5.755, -3.657], [0.0, 2.878, -3.064], [-2.492, -1.439, -3.064], [-4.984, 2.878, -3.064], [-6.72, 0.128, -2.24], [-1.736, 2.75, -2.24], [-6.498, -2.878, -2.24], [-1.736, 0.128, -2.24], [-4.228, -1.567, -2.24], [-1.513, 5.755, -2.24], [-4.228, 4.445, -2.24], [-6.72, 2.75, -2.24], [-4.005, 1.439, -2.24], [-4.984, 0.0, -1.417], [-7.476, -4.316, -1.417], [-2.492, 4.316, -1.417], [-2.492, 1.439, -0.823], [-4.984, 5.755, -0.823], [-7.476, 1.439, -0.823], [-0.757, 1.311, 0.0], [-5.741, -1.311, 0.0], [-0.979, 4.316, 0.0], [-3.249, 5.627, 0.0], [-0.757, 7.322, 0.0], [-3.471, 0.0, 0.0], [-5.741, 1.311, 0.0], [-3.249, 3.006, 0.0], [-5.963, 4.316, 0.0], [0.0, 2.878, 0.823], [-2.492, -1.439, 0.823], [-4.984, 2.878, 0.823], [-4.984, 0.0, 1.417], [-7.476, -4.316, 1.417], [-2.492, 4.316, 1.417], [-4.228, 1.567, 2.24], [-6.72, -0.128, 2.24], [-4.005, -1.439, 2.24], [-6.72, -2.75, 2.24], [-1.736, -0.128, 2.24], [-6.498, 2.878, 2.24], [-1.736, 5.884, 2.24], [-4.228, 4.188, 2.24], [-1.513, 2.878, 2.24], [-2.492, 1.439, 3.064], [-4.984, -2.878, 3.064], [0.0, 5.755, 3.064], [0.0, 2.878, 3.657], [-2.492, -1.439, 3.657], [-4.984, 2.878, 3.657], [-5.749, -1.573, 4.527], [-3.254, 0.117, 4.525], [-5.957, 1.457, 4.517], [-0.761, 7.078, 4.516], [-5.737, 4.442, 4.532], [-0.979, 1.442, 4.52], [-3.26, 2.75, 4.519], [-0.742, 4.439, 4.498], [-3.476, 5.76, 4.525], [-4.996, 0.002, 5.304], [-7.478, -4.308, 5.318], [-2.477, 4.316, 5.267], [-2.505, 1.418, 5.892], [-4.993, -2.885, 5.896], [0.008, 5.784, 5.879], [-1.722, 5.599, 6.703], [-6.475, 0.048, 6.734], [-1.76, 2.976, 6.736], [-1.525, -0.003, 6.785], [-4.231, -1.318, 6.795], [-4.211, 1.311, 6.792], [-6.738, -3.003, 6.8], [-6.746, 3.03, 6.801], [-4.055, 4.308, 6.826], [-7.477, -1.374, 7.454], [-2.465, 7.151, 7.485], [-5.02, 2.85, 7.576], [-2.511, 4.237, 8.106], [-4.958, 0.046, 8.168], [-0.044, 0.026, 8.197], [-6.009, -1.451, 8.888], [-0.811, 4.136, 8.902], [-3.149, 5.868, 8.917], [-5.756, 1.614, 8.994], [-0.955, 7.197, 9.071], [-3.244, -0.077, 9.104], [-3.502, 2.906, 9.14], [-0.868, 1.459, 9.159], [-5.793, 4.257, 9.182], [-4.892, 5.849, 9.486], [-0.034, 5.687, 9.804], [-2.612, 1.475, 10.041], [-0.036, 2.754, 10.284], [-2.48, -1.386, 10.349], [-5.043, 2.884, 10.472], [-6.864, 0.015, 10.943], [-4.256, -1.673, 11.009], [-1.556, 5.832, 11.267], [-4.176, 4.306, 11.48], [-1.687, 2.615, 11.392], [-4.186, 1.364, 11.428], [-6.626, 2.519, 11.468], [-6.799, -2.692, 11.642], [-1.871, -0.198, 11.812], [-2.303, 4.297, 12.293], [-6.042, 0.826, 12.336], [-5.031, -2.719, 12.515], [-0.668, 7.12, 13.037], [-3.482, 0.165, 13.176], [-0.504, 1.906, 13.465], [-4.215, 4.058, 14.335], [-6.655, -0.212, 14.504], [-2.916, 6.416, 14.545], [-6.66, 4.291, 14.828], [-2.852, 2.071, 14.88], [-5.47, 1.963, 15.535], [-1.602, 4.312, 15.573], [-5.354, -2.202, 15.663], [-1.662, -0.133, 15.76], [-0.394, 2.094, 16.713], [-4.146, -0.081, 16.757], [-0.396, 6.384, 16.77], [-4.143, 4.22, 16.853], [-2.893, 2.083, 17.745], [-6.638, -0.089, 17.72], [-2.89, 6.381, 17.775], [-6.626, 4.228, 17.751], [-1.648, 4.234, 18.793], [-5.386, 2.07, 18.78], [-1.646, -0.084, 18.8], [-5.382, -2.245, 18.794], [-4.156, -0.081, 19.793], [-0.391, 2.088, 19.791], [-4.14, 4.227, 19.82], [-0.387, 6.379, 19.796], [-2.89, 2.073, 20.814], [-6.635, -0.087, 20.807], [-2.896, 6.384, 20.814], [-6.626, 4.237, 20.824], [-5.373, -2.254, 21.888], [-1.647, -0.08, 21.803], [-5.363, 2.088, 21.878], [-1.671, 4.221, 21.882]]}, "structure_relaxed_in_r2scan": {"lattice_angstrom": [[0.0, 8.633, 0.0], [-7.476, -4.317, 0.0], [2.328, -1.346, 40.012]], "species": ["Os", "Os", "Os", "Os", "Zr", "Zr", "Zr", "Zr", "Os", "Os", "Os", "Ga", "Os", "Ga", "Zr", "Ga", "Zr", "Zr", "Zr", "Zr", "O", "O", "O", "O", "O", "O", "O", "O", "O", "Ga", "Ga", "Ga", "Ga", "Ga", "Ga", "O", "O", "O", "O", "O", "O", "O", "O", "O", "Ga", "Ga", "Ga", "Ga", "Ga", "Ga", "O", "O", "O", "O", "O", "O", "O", "O", "O", "Ga", "Ga", "Ga", "Ga", "Ga", "Ga", "O", "O", "O", "O", "O", "O", "O", "O", "O", "Ga", "Ga", "Ga", "Ga", "Ga", "Ga", "O", "O", "O", "O", "O", "O", "O", "O", "O", "Ga", "Ga", "Ga", "Ga", "Ga", "Ga", "O", "O", "O", "O", "O", "O", "O", "O", "O", "Ga", "Ga", "Ga", "Ga", "Ga", "Ga", "O", "O", "O", "O", "O", "O", "O", "O", "O", "Ga", "Ga", "Ga", "Ga", "Ga", "Ga", "O", "O", "O", "O", "O", "O", "O", "O", "O", "Ga", "Ga", "Ga", "Ga", "Ga", "Ga", "O", "O", "O", "O", "O", "O", "O", "O", "O", "Ga", "Ga", "Ga", "Ga", "Ga", "Ga", "O", "O", "O", "O", "O", "O", "O", "O", "O", "Ga", "Ga", "Ga", "Ga", "Ga", "Ga", "O", "O", "O", "O", "O", "O", "O", "O", "O", "Zr", "Ga", "Zr", "Zr", "Zr", "Zr", "Ga", "Os", "Os", "Os", "Os", "Zr", "Zr", "Zr", "Zr", "Os", "Os", "Os", "Os", "Zr", "Zr", "Zr", "Zr", "Os", "Os", "Os", "Os", "Zr", "Zr", "Zr", "Zr", "Os", "Os", "Os", "Os", "Zr", "Zr", "Zr", "Zr"], "cartesian_positions_angstrom": [[-2.72, -0.884, -17.255], [-6.455, -3.035, -17.185], [-6.466, 1.301, -17.196], [-2.749, 3.447, -17.201], [-1.516, 5.596, -16.115], [-1.7, 1.315, -15.958], [-5.112, -0.686, -16.02], [-5.129, 3.25, -15.978], [-0.268, 7.76, -15.207], [-3.985, 5.618, -15.132], [-0.144, 3.483, -15.146], [-6.466, -3.099, -14.711], [-2.738, -0.713, -14.408], [-2.57, 3.59, -14.374], [-7.116, 1.439, -13.656], [-4.136, 1.218, -13.924], [-5.004, 3.701, -12.676], [-5.775, -1.218, -12.786], [-2.853, 6.239, -12.481], [-0.66, 0.261, -12.461], [-1.073, 5.551, -12.008], [-6.281, -3.14, -11.826], [-6.76, 2.893, -11.786], [-4.352, 1.988, -11.238], [-1.301, 2.022, -11.388], [-4.293, -1.492, -11.317], [-6.74, -0.36, -11.186], [-3.839, 4.595, -11.337], [-1.994, -0.541, -11.101], [-7.371, 1.331, -10.554], [-2.778, 1.268, -10.598], [-5.011, 5.738, -10.307], [-4.895, 2.782, -9.643], [-0.232, 2.81, -9.966], [-2.464, -1.356, -9.494], [-0.844, 4.429, -9.125], [-6.01, 1.39, -9.049], [-5.728, 4.35, -9.1], [-0.694, 7.023, -9.002], [-5.844, -1.69, -8.969], [-3.184, 2.756, -8.937], [-3.45, 5.806, -8.945], [-0.954, 1.374, -8.901], [-3.376, 0.182, -8.997], [-7.44, 4.31, -8.141], [-5.098, -0.08, -8.183], [-2.477, 4.325, -8.148], [-0.018, 5.756, -7.602], [-2.481, 1.45, -7.581], [-4.995, 5.772, -7.493], [-6.53, -0.01, -6.787], [-1.735, 5.63, -6.757], [-6.708, 2.997, -6.768], [-1.539, -0.03, -6.75], [-4.021, 4.319, -6.754], [-4.236, -1.296, -6.745], [-1.733, 3.017, -6.716], [-6.711, -3.039, -6.701], [-4.248, 1.313, -6.75], [-0.004, 2.87, -5.902], [-2.493, -1.442, -5.885], [-4.982, 2.869, -5.903], [-4.974, 0.016, -5.324], [-7.478, -4.325, -5.304], [-2.484, 4.304, -5.308], [-3.249, -0.131, -4.486], [-0.758, 1.562, -4.49], [-3.473, 2.875, -4.49], [-5.739, 4.182, -4.487], [-3.25, 5.879, -4.504], [-5.958, -1.435, -4.508], [-0.751, 4.19, -4.489], [-5.749, 1.564, -4.498], [-0.977, 7.188, -4.493], [-2.492, 1.439, -3.657], [-4.984, -2.878, -3.657], [0.0, 5.755, -3.657], [0.0, 2.878, -3.064], [-2.492, -1.439, -3.064], [-4.984, 2.878, -3.064], [-6.72, 0.128, -2.24], [-1.736, 2.75, -2.24], [-6.498, -2.878, -2.24], [-1.736, 0.128, -2.24], [-4.228, -1.567, -2.24], [-1.513, 5.755, -2.24], [-4.228, 4.445, -2.24], [-6.72, 2.75, -2.24], [-4.005, 1.439, -2.24], [-4.984, 0.0, -1.417], [-7.476, -4.316, -1.417], [-2.492, 4.316, -1.417], [-2.492, 1.439, -0.823], [-4.984, 5.755, -0.823], [-7.476, 1.439, -0.823], [-0.757, 1.311, 0.0], [-5.741, -1.311, 0.0], [-0.979, 4.316, 0.0], [-3.249, 5.627, 0.0], [-0.757, 7.322, 0.0], [-3.471, 0.0, 0.0], [-5.741, 1.311, 0.0], [-3.249, 3.006, 0.0], [-5.963, 4.316, 0.0], [0.0, 2.878, 0.823], [-2.492, -1.439, 0.823], [-4.984, 2.878, 0.823], [-4.984, 0.0, 1.417], [-7.476, -4.316, 1.417], [-2.492, 4.316, 1.417], [-4.228, 1.567, 2.24], [-6.72, -0.128, 2.24], [-4.005, -1.439, 2.24], [-6.72, -2.75, 2.24], [-1.736, -0.128, 2.24], [-6.498, 2.878, 2.24], [-1.736, 5.884, 2.24], [-4.228, 4.188, 2.24], [-1.513, 2.878, 2.24], [-2.492, 1.439, 3.064], [-4.984, -2.878, 3.064], [0.0, 5.755, 3.064], [0.0, 2.878, 3.657], [-2.492, -1.439, 3.657], [-4.984, 2.878, 3.657], [-5.741, -1.571, 4.489], [-3.252, 0.124, 4.484], [-5.958, 1.443, 4.483], [-0.751, 7.072, 4.476], [-5.74, 4.445, 4.487], [-0.978, 1.431, 4.479], [-3.251, 2.748, 4.474], [-0.752, 4.443, 4.465], [-3.474, 5.751, 4.479], [-4.985, -0.002, 5.333], [-7.474, -4.317, 5.328], [-2.484, 4.313, 5.288], [-2.5, 1.416, 5.904], [-4.985, -2.887, 5.91], [0.015, 5.772, 5.899], [-1.726, 5.621, 6.675], [-6.48, 0.014, 6.704], [-1.739, 2.981, 6.692], [-1.51, -0.014, 6.74], [-4.216, -1.315, 6.733], [-4.215, 1.298, 6.746], [-6.739, -3.016, 6.737], [-6.72, 3.018, 6.753], [-4.026, 4.294, 6.745], [-7.47, -1.408, 7.487], [-2.473, 7.17, 7.527], [-4.989, 2.848, 7.602], [-2.49, 4.257, 8.107], [-4.961, 0.001, 8.214], [-0.02, 0.004, 8.199], [-5.956, -1.542, 8.859], [-0.775, 4.15, 8.865], [-3.18, 5.862, 8.884], [-5.738, 1.591, 8.945], [-0.955, 7.187, 9.03], [-3.203, -0.101, 9.018], [-3.475, 2.9, 9.028], [-0.837, 1.492, 9.074], [-5.779, 4.202, 9.088], [-4.867, 5.75, 9.655], [-0.009, 5.698, 9.83], [-2.572, 1.49, 9.992], [0.018, 2.757, 10.274], [-2.481, -1.392, 10.36], [-5.038, 2.844, 10.504], [-6.722, 0.004, 10.851], [-4.246, -1.608, 11.018], [-1.543, 5.793, 11.219], [-4.238, 4.445, 11.265], [-1.603, 2.674, 11.336], [-3.992, 1.462, 11.291], [-6.645, 2.475, 11.417], [-6.774, -2.729, 11.578], [-1.857, -0.168, 11.741], [-2.396, 4.282, 12.251], [-6.278, 0.709, 12.449], [-5.041, -2.594, 12.61], [-0.692, 7.128, 13.011], [-3.519, 0.249, 13.075], [-0.519, 1.895, 13.389], [-4.26, 4.066, 14.279], [-6.667, -0.23, 14.581], [-2.958, 6.476, 14.46], [-6.72, 4.284, 14.787], [-2.863, 2.082, 14.817], [-5.474, 1.99, 15.485], [-1.646, 4.332, 15.515], [-5.37, -2.238, 15.671], [-1.698, -0.116, 15.714], [-0.417, 2.101, 16.707], [-4.173, -0.083, 16.733], [-0.418, 6.382, 16.744], [-4.153, 4.224, 16.824], [-2.907, 2.087, 17.709], [-6.654, -0.078, 17.682], [-2.897, 6.4, 17.746], [-6.649, 4.226, 17.719], [-1.66, 4.246, 18.766], [-5.392, 2.081, 18.766], [-1.658, -0.067, 18.785], [-5.393, -2.237, 18.77], [-4.166, -0.068, 19.785], [-0.398, 2.101, 19.768], [-4.149, 4.245, 19.798], [-0.394, 6.396, 19.775], [-2.895, 2.091, 20.814], [-6.639, -0.072, 20.811], [-2.896, 6.412, 20.817], [-6.627, 4.258, 20.818], [-5.378, -2.231, 21.888], [-1.641, -0.061, 21.809], [-5.375, 2.105, 21.868], [-1.669, 4.251, 21.844]]}}], "notes_on_the_results": {"notes": ["at electron barriers under 0.27 eV the Fermi level is inside r²SCAN's own conduction band, whose electrons may hold the barrier up", "in its cell the two crystals have mixed, so the interface isn't abrupt: the barrier there is that of the mixed layer found, and not of the contact's own crystal and face, and the interface energy includes the heat of that reaction, as far as this thin cell and short search let it go", "the search could add or remove atoms at the chemical potentials given, as if from a reservoir, and the interface energy includes what that gained; had the two crystals been their only source, with pure elements left over, the same cells would give 0.51 J/m², or less if those elements reacted in turn"]}, "run_times": ["structure search with the learned potential PET-MAD (218 atoms): 899 s on 16 vCPUs (AMD EPYC).", "r²SCAN relaxation in our DFT code (218 atoms): 528 s on 16 vCPUs (AMD EPYC).", "r²SCAN single point in our DFT code (218 atoms): 392 s on 60 vCPUs (AMD EPYC)."]}